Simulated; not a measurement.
{"material": "amorphous Hf₅₃Zr₄₇ oxide", "nominal_atomic_percent": {"Hf": 17.67, "O": 66.67, "Zr": 15.67}, "how_its_cells_were_made": "The learned potential PET-MAD-S 1.6 cooled 6 melts of about 102 atoms (starting temperature 4100 to 4500 K) at 91 to 280 K/ps, with its pressure corrected to DFT's, to 45% of their starting temperature, and then to 300 K in a few ps. VASP, in r²SCAN+rVV10 without spin, then relaxed each glass's atoms and volume at 0 K. Springs kept the hot anions from pairing. So fast a quench leaves more disorder than a real glass has, and the composition may really crystallise or unmix.", "cell": "Number 4 of 6. One cell's values scatter about the glass's.", "atoms_in_the_cell": {"Hf": 18, "O": 68, "Zr": 16}, "structure": {"method": "A learned potential's quench, last relaxed in r²SCAN+rVV10 by our DFT code.", "cubic_cell_side_angstrom": 10.76, "positions_angstrom": {"Hf": [[8.02, 5.65, 1.87], [6.31, 7.65, 7.41], [3.03, 8.5, 7.23], [3.13, 9.32, 3.69], [5.83, 7.5, 0.37], [3.98, 5.73, 5.41], [2.39, 8.21, 0.31], [10.43, 3.41, 1.29], [0.62, 6.96, 5.52], [6.4, 7.51, 4.16], [3.58, 1.84, 5.59], [0.55, 0.18, 4.64], [0.7, 10.07, 8.63], [0.85, 3.57, 4.79], [8.87, 5.06, 6.89], [4.76, 4.85, 1.7], [6.14, 3.55, 4.63], [9.5, 8.51, 3.16]], "O": [[0.31, 6.99, 3.51], [6.51, 5.16, 0.46], [5.87, 6.86, 9.24], [4.28, 8.88, 0.5], [3.83, 5.79, 3.29], [9.66, 3.08, 7.57], [6.93, 5.69, 7.31], [5.14, 9.12, 3.93], [4.87, 4.28, 9.08], [5.34, 0.71, 5.65], [2.82, 7.7, 9.17], [7.73, 1.27, 7.9], [9.8, 8.94, 1.26], [1.26, 9.81, 10.71], [4.28, 1.69, 7.68], [1.89, 2.88, 6.5], [2.57, 7.85, 5.18], [9.26, 1.69, 0.81], [10.32, 1.97, 4.95], [1.98, 5.35, 4.87], [8.0, 7.12, 0.34], [8.84, 5.33, 8.9], [2.53, 3.53, 9.51], [4.45, 3.78, 5.83], [10.44, 8.96, 4.94], [7.53, 3.02, 10.07], [2.54, 10.22, 8.16], [7.71, 3.61, 5.98], [1.48, 6.35, 0.4], [0.53, 1.37, 8.92], [10.43, 4.93, 5.64], [9.6, 7.01, 6.63], [10.27, 8.02, 9.38], [7.8, 8.91, 8.26], [9.56, 10.64, 9.89], [4.53, 2.42, 3.76], [3.38, 1.13, 0.26], [5.64, 0.81, 9.68], [1.45, 10.25, 2.9], [2.03, 1.97, 4.08], [10.28, 10.74, 6.86], [7.59, 9.15, 3.36], [2.56, 10.56, 5.31], [5.12, 2.86, 0.87], [7.87, 10.57, 5.67], [6.64, 0.71, 1.92], [1.03, 1.86, 1.55], [9.88, 5.48, 1.02], [7.39, 1.89, 4.23], [5.04, 9.27, 7.72], [3.36, 6.18, 7.32], [10.47, 3.57, 10.05], [7.47, 8.05, 5.79], [6.44, 4.1, 2.69], [4.99, 7.46, 5.89], [2.9, 4.03, 1.73], [6.69, 9.36, 0.17], [9.84, 10.71, 3.16], [0.99, 8.41, 7.16], [1.03, 5.37, 8.52], [0.6, 4.23, 2.92], [4.07, 6.21, 0.33], [8.37, 6.76, 3.46], [6.04, 6.78, 2.23], [2.56, 7.89, 2.32], [6.0, 5.55, 4.72], [4.06, 0.14, 2.54], [8.67, 3.69, 2.19]], "Zr": [[1.88, 5.9, 2.6], [0.95, 3.23, 8.29], [3.11, 5.6, 9.21], [4.21, 2.37, 9.63], [10.46, 6.07, 9.91], [8.59, 8.88, 10.26], [9.16, 1.87, 9.36], [8.6, 1.73, 6.02], [10.72, 0.11, 1.29], [6.54, 0.04, 3.96], [9.09, 9.04, 6.62], [5.11, 10.7, 0.72], [7.18, 2.56, 1.34], [6.78, 4.9, 9.24], [5.84, 0.35, 7.67], [3.06, 1.99, 2.18]]}}, "density": {"method": "The volume that VASP's r²SCAN+rVV10 gave after the learned potential's quench.", "known_error": "It was 4% from the measured density (root mean square) in 45 oxide glasses and dense films.", "g_per_cm3": 7.68}, "thermal_conductivity": {"method": "Calculated by the harmonic theory of Allen and Feldman, in r²SCAN+rVV10 without spin, by our plane-wave PAW DFT code. That relaxed the cell's atoms again at its volume, to 0.003 eV/Å, and found its force constants by perturbation theory, at 500 eV and Γ. They were interpolated to 4×4×4 wavevectors, with the long-ranged forces of the Born charges. A mode's diffusivity sums its couplings to the others by the heat flux, and we gave that sum's delta function a Gaussian's standard deviation of 1.1 meV, which is four spacings of the lower half of the modes. The modes have Bose–Einstein statistics, and the structure is frozen at every temperature. Anharmonicity, the long free paths of sound waves, any electrons' heat and a film's interfaces are left out.", "known_error": "It usually reads low, and it failed its check on films. For about 55 bulk oxide glasses at room temperature, it gave a median 0.8 of the measured value, and 0.65 to 1.1 for eight in ten. About a quarter of those were measured as diffusivities, which we multiplied by our own heat capacities. For 19 oxide and nitride films the median was 0.8 too, but that range was 0.5 to 1.6, and it predicted the changes between one laboratory's films no better than assuming none. In–Zn and In–Ga–Zn oxides read 0.45 to 0.75, and no oxide of Hf or Zr could be checked. Other temperatures are nearly unchecked, and the cold values can be much lower still, as Si₃N₄'s was at 100 K.", "cautions": ["Some of these results are doubtful; see the notes after them."], "at_300_k_w_per_m_k": 0.943, "along_x_y_and_z_at_300_k_w_per_m_k": [0.976, 0.961, 0.891], "by_temperature_w_per_m_k": {"100 K": 0.459, "150 K": 0.644, "200 K": 0.779, "250 K": 0.875, "300 K": 0.943, "400 K": 1.03, "500 K": 1.07, "600 K": 1.1}, "notes_on_the_results": {"cautions": ["In this cell, the Bragg reflections are near or over our limit for a glass, so there may be some crystalline order."]}}, "dielectric_response": {"method": "Perturbation theory in r²SCAN+rVV10 by our DFT code, on a shifted 2×2×2 mesh, with the ions' part from the harmonic modes at Γ. One soft mode can dominate that part in a cell.", "known_error": "These weren't themselves checked against measurements. In 356 oxide cells both constants were a median 2% above those of a method in VASP, whose static constant erred by about 25% against measured oxides. That one was 1.6 to 1.8 times too high for five of nine films with much La or Zr, and only 0.4 to 0.6 of the four highest measured constants, those of Nb₂O₅, SrTa₂O₆, LaLuO₃ and a bismuth borate.", "electronic_dielectric_constant": 4.61, "static_dielectric_constant": 24.0, "mean_born_charges_e": {"Hf": 5.02, "O": -2.56, "Zr": 5.24}}, "notes_on_the_results": {"remarks": ["1 of the 6 melts showed Bragg peaks at first, and ended amorphous only when cooled again, faster."]}, "run_times": ["r²SCAN+rVV10 relaxation, perturbation theory with a field and Allen–Feldman sums in our DFT code (102 atoms): 772 s on 16 vCPUs (AMD EPYC)."]}